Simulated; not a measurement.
{"formula": "RbK2PbCl5", "space_group": "Immm", "property": "relaxed structure and formation energy", "method": {"name": "r²SCAN+rVV10", "program": "dft"}, "notes": ["A learned potential took the relaxation's first steps, and DFT finished it. No distortion of lower symmetry was looked for, except any that an order of spins or orbitals brings, so the crystal may be unstable against one.", "The values with spin–orbit coupling rest on a further run, with no atom moved. All the others leave it out. In our tests on four compounds of Pb, formation energies lay 0.12 eV per atom below measured enthalpies on average without the coupling, and 0.03 below with it.", "The hull is built from a list of measured and predicted phases of these elements, in the same method. Most of those were relaxed by a learned potential and then loosely by DFT, which in a few left the potential's cell as it was.", "Without spin–orbit coupling, which lowers free atoms of Tl, Pb, Bi and Po, the cohesive energy is too high.", "A label such as Cl1 counts that element's sites, in the structure's order.", "The formation energy is relative to bcc Rb, bcc K, fcc Pb and Cl₂ molecules.", "Our list of phases has no other structure of this formula, so none was compared.", "Without spin–orbit coupling, the gap in r²SCAN+rVV10 of a halide of Tl or Pb is typically about 10% too narrow.", "With spin–orbit coupling a gap in r²SCAN+rVV10 is usually too narrow, so it needn't be nearer the real one than the gap without."], "values": {"formation_energy_eV_per_atom": -1.929, "energy_above_hull_meV_per_atom": 99, "cohesive_energy_eV_per_atom": 3.3, "band_gap_eV": 3.54, "gap_is_direct": false, "least_direct_gap_eV": 3.63, "density_g_per_cm3": 2.91, "volume_Å3_per_atom": 34.69, "magnetic_order": "none", "formation_energy_with_spin_orbit_eV_per_atom": -1.896, "band_gap_with_spin_orbit_eV": 2.82, "least_direct_gap_with_spin_orbit_eV": 2.9, "dimensions_of_bonding": 3, "is_polar": false, "nearest_neighbours_Å": {"Pb–Cl": 2.72, "K–Cl": 3.04, "Rb–Cl": 3.77}, "neighbours": {"Rb": "10 Cl (2 at 3.77 and 8 at 3.90 Å)", "K": "7 Cl (2 at 3.04, 1 at 3.11 and 4 at 3.48 Å)", "Pb": "6 Cl (2 at 2.72 and 4 at 2.85 Å) [PbCl₆ octahedron, angles 85 to 95°]", "Cl1": "2 Pb at 2.72 Å (180° apart), 2 K at 3.11 Å and 2 Rb at 3.77 Å", "Cl2": "1 Pb at 2.85 Å, 3 K (1 at 3.04 and 2 at 3.48 Å) and 2 Rb at 3.90 Å"}, "lowest_mixture_of_other_formulas": [{"formula": "K3PbCl5", "space_group": "Pnma", "share_of_atoms": 0.667, "formation_energy_eV_per_atom": -2.026, "structure_is_by_analogy": true}, {"formula": "Rb3PbCl5", "space_group": "Pnma", "share_of_atoms": 0.333, "formation_energy_eV_per_atom": -2.031, "structure_is_from": "the Materials Project"}], "energy_above_that_mixture_meV_per_atom": 99}, "structure": {"cell": {"a": 5.433, "b": 7.537, "c": 15.251}, "sites": [["Rb", "2a", 0, 0, 0], ["K", "4j", 0.5, 0, 0.2958], ["Pb", "2c", 0.5, 0.5, 0], ["Cl", "2d", 0.5, 0, 0.5], ["Cl", "8l", 0, 0.2544, 0.3621]], "relaxed_in": "r²SCAN+rVV10", "before_relaxation": {"source": "a calculated one from the Alexandria database", "space_group": "Immm", "cell": {"a": 5.541, "b": 7.765, "c": 15.46}, "sites": [["Rb", "2a", 0, 0, 0], ["K", "4j", 0.5, 0, 0.2932], ["Pb", "2c", 0.5, 0.5, 0], ["Cl", "2d", 0.5, 0, 0.5], ["Cl", "8l", 0, 0.2519, 0.363]]}}, "notes_on_the_results": {"notes": ["Through its 6 Cl, Pb shares corners with 2 Pb (Pb–Cl–Pb 180°). That count leaves out Rb and K.", "No moments survive from a start with parallel spins.", "The band gap is indirect, from the zone-boundary point k = (0.5, 0.5, 0) to a point near k = (0.5, 0, 0). The least direct gap lies at the zone-boundary point k = (0.5, 0.5, 0). Here k is in the reciprocal axes of the conventional cell."], "on_the_method": {"known_error": "On compounds with a large volume per atom in our tests, it missed measured formation enthalpies by 0.06 eV per atom and volumes by 1.7% on average. Its competing phases and elements may have used any of our builds. Put on one zero, their energies agreed within 0.13 meV per atom in nine of ten, but about one magnetic run in fifty ended in another state."}}, "run_times": {"relaxation_and_ground_state": ["The learned potential PET-MAD, first guess at the structure, which DFT may not use (9 atoms): 10 s on 4 vCPUs (AMD EPYC).", "r²SCAN+rVV10 single point, 2 runs (9 atoms): 9 s (24 k-points) and 17 s (36 k-points, spin-polarised) on 4 vCPUs (Intel Xeon).", "r²SCAN+rVV10 relaxation (9 atoms, 36 k-points, 6 steps): 22 s on 4 vCPUs (Intel Xeon).", "r²SCAN+rVV10 relaxation (9 atoms, 135 k-points, 2 steps): 14 s on 16 vCPUs (Intel Xeon).", "r²SCAN+rVV10 single point with band energies (9 atoms, 36 k-points, bands at 49 k-points): 11 s on 16 vCPUs (Intel Xeon).", "r²SCAN+rVV10 single point with band energies, 2 runs (9 atoms, 36 k-points): 13 s (bands at 45 k-points) and 19 s (bands at 42 k-points) on 4 vCPUs (Intel Xeon).", "r²SCAN+rVV10+SOC single point with band energies, 2 runs (9 atoms, 24 k-points): 5 s (bands at 11 k-points) and 13 s (with a search for the band edges over many further k-points) on 16 vCPUs (Intel Xeon).", "Together these used 17 vCPU-minutes."]}}